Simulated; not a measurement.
{"formula": "ZnMnCr2F8", "space_group": "C2/m", "property": "lattice thermal conductivity", "of": {"temperature_K": 300}, "method": {"name": "the phonons' Boltzmann equation with three-phonon, four-phonon and isotope scattering but none by spins, and wave-like tunnelling between branches, on forces from r²SCAN+U", "program": "The DFT code, phono3py 4.13 and FourPhonon 1.3, with our own scripts for the force constants", "known_error": "In our test of r²SCAN near 300 K on 44 crystals that are bonded in three dimensions, it lay typically 13% above single crystals' measured values and 50% above polycrystals', and one in ten was off by a factor of 2. None of those was a metal or a magnet, or held hydrogen."}, "notes": ["The crystal is taken as perfectly ordered, and any mixing of its elements on one kind of site, as in a solid solution, would usually lower the conductivity, and greatly if their masses differ widely.", "The conductivity is a mean over directions, for the perfect lattice as it is at 0 K, whether or not that survives to this temperature.", "The force constants were fitted to the forces in 118 randomly displaced supercells, with Born charges found by perturbation theory with PBEsol+U, on the crystal as relaxed in that, with a U of 2.8 eV on Cr and 3.9 eV on Mn.", "The forces are those of the ferrimagnetic state that was calculated, at 0 K. Heat that the spins carry is left out, and so is their scattering of phonons. That scattering would lower the lattice's part, above all where the spins are disordered. In our test at 300 K, MnF₂, MnO and MnTe, and NiO and Fe₂O₃ with a U, came out at 0.7 to 1.4 times their measured conductivities, but Cr₂O₃ at 3.4 times.", "The strongest bonds set the cubic forces' share, which says little of a loosely held atom.", "The carriers' medians are weighted by the heat that each mode carries, and that of the free path needn't be the product of the other two. These medians follow whichever modes still carry the heat, so more scattering can raise them.", "Branches are counted from the lowest at each wavevector.", "The phonons' mesh has 686 wavevectors, and a listed mode's share of the heat is that of all its equivalent wavevectors together. The modes nearest Γ also stand for the longer waves that the mesh misses, so their shares, and those of the lowest frequencies, depend on the mesh.", "Tunnelling between branches is in the conductivity, and is left out of the shares of the heat and of the medians.", "An element's sites are numbered in the order in which the structure lists them.", "The heat capacity and the diffusivity too are the vibrations' alone.", "Wavevectors q are in the reciprocal axes of the conventional cell.", "The remaining notes are on the crystal's structure and ground state.", "In our tests on five chlorides and bromides, the gap in r²SCAN with a U was up to 1.5 eV too narrow. We have tested no fluoride, whose gap may be several eV too narrow.", "r²SCAN+U can choose the wrong magnetic order, or give one to a crystal that really has none."], "caution": "The crystal's structure or ground state is in some doubt; see the notes after the results.", "values": {"conductivity_W_per_m_K": 4.3, "conductivity_by_axis_W_per_m_K": {"a": 3.7, "b": 4.5, "c": 4.4}, "principal_conductivities_W_per_m_K": [3.0, 4.5, 5.3], "isotopically_pure_conductivity_W_per_m_K": 4.3, "conductivity_in_100_nm_grains_W_per_m_K": 3.7, "conductivity_by_axis_within_one_100_nm_grain_W_per_m_K": {"a": 3.2, "b": 3.9, "c": 3.7}, "frequency_below_which_heat_is_carried_in_100_nm_grains_cm-1": {"50%": 81, "90%": 244}, "percent_of_heat_by_the_lowest_three_branches_in_100_nm_grains": 54, "lattice_thermal_diffusivity_mm2_per_s": 1.5, "isochoric_heat_capacity_MJ_per_m3_K": 2.84, "heat_carriers": {"median_free_path_nm": 9.6, "median_speed_km_per_s": 2.6, "median_lifetime_ps": 3.4, "percent_of_heat_capacity_that_carries_half_the_heat": 2.5}, "frequency_below_which_heat_is_carried_cm-1": {"50%": 71, "90%": 212}, "percent_of_heat_by_frequency_cm-1": {"0 to 50": 29, "50 to 100": 39, "100 to 150": 14, "150 to 200": 7, "200 to 250": 3, "250 to 300": 2, "300 to 350": 1, "over 350": 5}, "percent_of_heat_by_branch": {"1": 28, "2": 24, "3": 8, "4": 7, "5": 3, "6": 3, "7 to 36": 27}, "modes_that_carry_the_most_heat": [{"branch": 2, "at": "q = (0, 0, 1/7)", "equivalent_wavevectors": 2, "frequency_cm-1": 20, "speed_km_per_s": 3.1, "lifetime_ps": 40, "percent_of_heat": 1.5}, {"branch": 2, "at": "q = (0, 1/7, 1/7)", "equivalent_wavevectors": 4, "frequency_cm-1": 33, "speed_km_per_s": 3.3, "lifetime_ps": 19, "percent_of_heat": 1.4}, {"branch": 3, "at": "q = (0, 0, 1/7)", "equivalent_wavevectors": 2, "frequency_cm-1": 42, "speed_km_per_s": 5.8, "lifetime_ps": 10, "percent_of_heat": 1.4}, {"branch": 2, "at": "q = (1/7, 0, 0)", "equivalent_wavevectors": 2, "frequency_cm-1": 19, "speed_km_per_s": 2.7, "lifetime_ps": 44, "percent_of_heat": 1.3}, {"branch": 1, "at": "q = (0, 1/7, 1/7)", "equivalent_wavevectors": 4, "frequency_cm-1": 23, "speed_km_per_s": 2.7, "lifetime_ps": 24, "percent_of_heat": 1.2}, {"branch": 3, "at": "q = (1/7, 1/7, 0)", "equivalent_wavevectors": 4, "frequency_cm-1": 52, "speed_km_per_s": 5.2, "lifetime_ps": 6.1, "percent_of_heat": 1.1}, {"branch": 1, "at": "q = (1/7, 1/7, 0)", "equivalent_wavevectors": 4, "frequency_cm-1": 24, "speed_km_per_s": 2.7, "lifetime_ps": 22, "percent_of_heat": 1.1}, {"branch": 3, "at": "q = (0, 1/7, 0)", "equivalent_wavevectors": 2, "frequency_cm-1": 48, "speed_km_per_s": 6.5, "lifetime_ps": 6.1, "percent_of_heat": 1.0}], "heat_capacity_weighted_anharmonic_linewidth_percent_of_frequency": 3.9, "cubic_forces_at_classical_thermal_displacements_percent_of_harmonic": 22, "four_phonon_percent_of_heat_carrying_phonons_scattering": 14, "tunnelling_percent_of_conductivity": 13}, "structure": {"cell": {"a": 6.852, "b": 6.616, "c": 6.707, "beta": 94.84}, "sites": [["Zn", "2a", 0, 0, 0], ["Mn", "2c", 0, 0, 0.5], ["Cr", "4i", 0.4958, 0, 0.2455], ["F", "4i", 0.2893, 0, 0.0203], ["F", "4i", 0.3018, 0, 0.5256], ["F", "8j", 0.0004, 0.1976, 0.2418]], "relaxed_in": "r²SCAN+U (U = 1.7 eV on Mn and 1 eV on Cr)", "starting_structure": "a calculated one from the Alexandria database"}, "ground_state": {"method": "r²SCAN+U", "program": "dft", "energy_above_hull_meV_per_atom": 45, "magnetic_order": "ferrimagnetic", "kind_of_order_is_decided_in_this_method": false}, "notes_on_the_results": {"notes": ["The direction of the lowest principal value lies 34° from a.", "The conductivity would be 17% higher without four-phonon scattering, and unchanged in the relaxation-time approximation.", "Our own correction for the longest sound waves, which phono3py's mesh samples poorly, gives 7% of the conductivity.", "The grains' walls are taken to scatter every phonon. The conductivity in grains includes 0.57 W/(m K) of tunnelling, which was calculated again with the walls' scattering added to the modes' widths. The values by axis within one grain include tunnelling.", "Tunnelling isn't calculated again for the mean values without four-phonon scattering and with one isotope of each element, but is held at 0.57 W/(m K).", "By the fitted force constants, the lowest optical mode at Γ is 52 cm⁻¹, with 100% of its kinetic energy on F (49% on F3 and 26% on F1); and the lowest mode of the waves that double the cell, at the zone-boundary point q = (1, 0, 0), is 56 cm⁻¹, moving the atoms mostly along b, with 52% of its kinetic energy on F (18% on F1 and 18% on F3), 35% on Mn and 11% on Zn. A mode can be low because its atoms are heavy, so these shares needn't show which atom is held most loosely.", "A separate calculation of its harmonic spectrum, by frozen waves, found no imaginary mode at its own wavevectors.", "The remaining notes are on the crystal's structure and ground state.", "The magnetic order is undecided, since the lowest states are too close to rank with confidence.", "The gap depends on the order: in r²SCAN+U and on the same k-points, another state, with opposed spins and no net moment, has a gap that is 0.06 eV wider."]}, "run_times": {"this_property": ["Drawing of randomly displaced supercells: 1 s on 4 vCPUs (AMD EPYC).", "r²SCAN+U single point, 122 runs (spin-polarised): from 10 s (36 atoms, 12 k-points) to 86 s (60 atoms, 3×3×3 k-mesh) on 16 vCPUs (AMD EPYC), summing to 48 min.", "PBEsol+U single point, 5 runs (12 atoms, spin-polarised): from 7 s (32 k-points, light settings) to 24 s (256 k-points) on 4 vCPUs (AMD EPYC), summing to 62 s.", "PBEsol+U search for the lowest filling of the orbitals, 2 runs (12 atoms, 18 k-points, spin-polarised, light settings): 5 to 6 s each on 4 vCPUs (AMD EPYC).", "PBEsol+U relaxation (12 atoms, 64 k-points, spin-polarised, 5 steps): 11 s on 16 vCPUs (AMD EPYC).", "PBEsol+U single point with band energies, 2 runs (12 atoms, 256 k-points, spin-polarised): 10 s (bands at 20 k-points) and 14 s (bands at 122 k-points) on 16 vCPUs (AMD EPYC).", "PBEsol+U DFPT permittivity and Born charges with their ground state (12 atoms, 96 k-points, further k-points of its own for the field's response, spin-polarised): 28 s on 16 vCPUs (AMD EPYC).", "phono3py and FourPhonon, phonon Boltzmann transport with three-phonon scattering and randomly sampled four-phonon processes, after a fit of force constants to given forces (12 atoms, 686 three-phonon q-points): 6.4 min on 16 vCPUs (AMD EPYC).", "Together these used 15 vCPU-hours."]}}